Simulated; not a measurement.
{"formula": "Lu2Fe3Si5", "space_group": "P4/mnc", "property": "relaxed structure and formation energy", "method": {"name": "r²SCAN", "program": "dft", "known_error": "On magnetic metals in our tests, it missed measured formation enthalpies by 0.08 eV per atom and volumes by 2% on average. Its competing phases and elements may have used any of our builds. Put on one zero, their energies agreed within 0.13 meV per atom in nine of ten, but about one magnetic run in fifty ended in another state."}, "notes": ["A learned potential took the relaxation's first steps, and DFT finished it. No distortion of lower symmetry was looked for, except any that an order of spins or orbitals brings, so the crystal may be unstable against one.", "The hull is built from a list of measured and predicted phases of these elements, in the same method. Most of those were relaxed by a learned potential and then loosely by DFT, which in a few left the potential's cell as it was.", "In our tests the cohesive energies of 22 transition metals missed by 0.4 eV per atom on average, and a compound carries its elements' errors in proportion.", "The states at the Fermi level are averaged over about 0.1 eV.", "A label such as Fe1 counts that element's sites, in the structure's order.", "The formation energy is relative to hcp Lu (ferromagnetic in r²SCAN, unlike the real metal; the moments lower that metal by about 25 meV per Lu atom), ferromagnetic bcc Fe and diamond Si.", "r²SCAN puts the magnetic metals Cr, Fe and Co too low in energy beside many of their compounds, so one that has been made can seem unstable, most of all where that element is among its competing phases. In our tests, the formation energies of CoSb, Co₂P, Zr₂Co, HfCo₂, FeGe, FeSi and Cr₃Si lay about 0.1 to 0.2 eV per atom above measured ones, but those of Pt's alloys with Cr or Fe (CrPt₃, FePt, FePt₃ and Fe₃Pt) lay about as far below.", "r²SCAN can give a metal moments that are too large, or that the real one lacks, and can choose the wrong order."], "structure": {"cell": {"a": 10.203, "c": 5.36}, "sites": [["Lu", "8h", 0.0689, 0.2371, 0], ["Fe", "4d", 0, 0.5, 0.25], ["Fe", "8h", 0.3558, 0.6235, 0], ["Si", "4e", 0, 0, 0.2614], ["Si", "8g", 0.178, 0.678, 0.25], ["Si", "8h", 0.1802, 0.477, 0]], "relaxed_in": "r²SCAN", "before_relaxation": {"source": "a calculated one from the Materials Project", "space_group": "P4/mnc", "cell": {"a": 10.216, "c": 5.37}, "sites": [["Lu", "8h", 0.0688, 0.2377, 0], ["Fe", "4d", 0, 0.5, 0.25], ["Fe", "8h", 0.3556, 0.6238, 0], ["Si", "4e", 0, 0, 0.2619], ["Si", "8g", 0.1779, 0.6779, 0.25], ["Si", "8h", 0.1799, 0.4776, 0]]}}, "values": {"formation_energy_eV_per_atom": -0.552, "energy_above_hull_meV_per_atom": 0, "cohesive_energy_eV_per_atom": 5.15, "band_gap_eV": 0.0, "states_at_fermi_level_per_eV_per_atom": 0.32, "unenhanced_sommerfeld_coefficient_mJ_per_K2_per_mol_of_atoms": 0.76, "density_g_per_cm3": 7.83, "volume_Å3_per_atom": 13.95, "magnetic_order": "antiferromagnetic", "kind_of_order_is_decided_in_this_method": true, "net_moment_μB_per_formula_unit": 0.0, "dimensions_of_bonding": 3, "is_polar": false, "nearest_neighbours_Å": {"Fe–Si": 2.29, "Lu–Si": 2.7}, "neighbours": {"Lu": "9 Si at 2.70 to 2.98 Å, 7 Fe at 3.02 to 3.45 Å and 2 Lu at 3.56 Å", "Fe1": "6 Si (4 at 2.29 and 2 at 2.57 Å), 2 Fe at 2.68 Å and 4 Lu at 3.08 Å", "Fe2": "6 Si (4 at 2.32, 1 at 2.33 and 1 at 2.35 Å), 2 Fe at 2.74 Å and 2 Lu at 3.02 Å", "Si1": "4 Fe at 2.32 Å, 2 Si at 2.56 and 2.80 Å and 4 Lu at 2.88 Å", "Si2": "3 Fe (2 at 2.32 and 1 at 2.57 Å), 4 Si (2 at 2.45 and 2 at 2.68 Å) and 4 Lu (2 at 2.97 and 2 at 2.98 Å)", "Si3": "4 Fe (2 at 2.29, 1 at 2.33 and 1 at 2.35 Å), 2 Si at 2.45 Å and 3 Lu (1 at 2.70 and 2 at 2.85 Å)"}, "lowest_mixture_of_other_formulas": [{"formula": "LuFe2Si2", "space_group": "I4/mmm", "share_of_atoms": 0.5, "formation_energy_eV_per_atom": -0.559, "structure_is_from": "the Materials Project"}, {"formula": "FeSi2", "space_group": "Cmce", "share_of_atoms": 0.3, "formation_energy_eV_per_atom": -0.284, "structure_is_from": "the Materials Project"}, {"formula": "LuSi", "space_group": "Cmcm", "share_of_atoms": 0.2, "formation_energy_eV_per_atom": -0.848, "structure_is_from": "the Materials Project"}], "energy_above_that_mixture_meV_per_atom": -17}, "measured": ["Measured: band gap 0 eV (Sc2Fe3Si5 type, a metal, no gap)."], "notes_on_the_results": {"notes": ["Another structure of this formula, one built by analogy with a form of Lu₂Co₃Si₅, in space group Ibam, lies 7 meV per atom above the crystal.", "The relaxed crystal is itself among the listed phases, one from the Materials Project, and the Materials Project or the COD lists a sample in its space group."]}, "run_times": {"relaxation_and_ground_state": ["The learned potential PET-OMat, first guess at the structure, which DFT may not use (40 atoms): 8 s on 4 vCPUs (Intel Xeon).", "r²SCAN single point, 53 runs: from 14 s (40 atoms, 72 k-points, light settings) to 7.9 min (40 atoms, 72 k-points, spin-polarised, light settings) on 16 vCPUs, summing to 94 min.", "r²SCAN relaxation, 4 runs (40 atoms): from 45 s (72 k-points, spin-polarised, 6 steps) to 2.6 min (72 k-points, spin-polarised, 11 steps) on 16 vCPUs, summing to 6.7 min.", "r²SCAN single point, 4 runs (40 atoms, 72 k-points, spin-polarised, light settings): 3.4 to 25 min each on 16 vCPUs, summing to 53 min.", "r²SCAN single point (40 atoms, 72 k-points, spin-polarised, light settings): 14 min on 32 vCPUs (Intel Xeon).", "r²SCAN single point with band energies (40 atoms, 160 k-points, bands at 76 k-points, spin-polarised): 3.6 min on 16 vCPUs (Intel Xeon).", "Together these used 49 vCPU-hours."]}}